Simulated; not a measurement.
{"formula": "Pd3InP", "space_group": "P1", "property": "electric field gradients and quadrupole couplings", "method": {"name": "r²SCAN", "program": "dft", "known_error": "In our tests on 74 crystals, 83 quadrupole couplings of various elements lay typically 10% from the measured ones, and within 25% four times in five, though small ones can be far off."}, "notes": ["The gradients are for atoms at rest. Vzz is the tensor's principal value of largest size. A coupling is the size of eQVzz/h, for the isotope's tabulated quadrupole moment Q (Stone, IAEA, INDC(NDS)-0833, 2021). A site's number counts its element's sites in the structure's order.", "Spin–orbit coupling is left out, which can move the gradients at and beside In. In our tests it moved some heavy elements' by next to nothing, and Bi's in Bi₂Se₃ by over half."], "caution": "Some of these results are doubtful; see the notes after them.", "structure": {"cell": {"a": 4.636, "b": 5.533, "c": 6.604, "alpha": 83.93, "beta": 86.22, "gamma": 89.12}, "sites": [["Pd", "1a", 0, 0, 0], ["Pd", "1a", 0.021, 0.2994, 0.3565], ["Pd", "1a", 0.0881, 0.8515, 0.5914], ["Pd", "1a", 0.115, 0.508, 0.9499], ["Pd", "1a", 0.6258, 0.7531, 0.3363], ["Pd", "1a", 0.6599, 0.321, 0.7194], ["In", "1a", 0.5383, 0.2382, 0.1568], ["In", "1a", 0.5755, 0.793, 0.7959], ["P", "1a", 0.1348, 0.71, 0.2665], ["P", "1a", 0.1706, 0.2435, 0.6897]], "relaxed_in": "r²SCAN", "starting_structure": "a calculated one from the Alexandria database"}, "values": {"sites": {"Pd1": {"Vzz_1e21_V_per_m2": null}, "Pd2": {"Vzz_1e21_V_per_m2": null}, "Pd3": {"Vzz_1e21_V_per_m2": null}, "Pd4": {"Vzz_1e21_V_per_m2": null}, "Pd5": {"Vzz_1e21_V_per_m2": null}, "Pd6": {"Vzz_1e21_V_per_m2": null}, "In1": {"Vzz_1e21_V_per_m2": -15.0, "asymmetry": 0.61, "Vzz_axis": "at 29° to its shortest bond (to Pd)", "isotope": "115In", "quadrupole_coupling_size_MHz": 281, "highest_NQR_line_MHz": 45.4}, "In2": {"Vzz_1e21_V_per_m2": -14.4, "asymmetry": 0.39, "Vzz_axis": "at 35° to its shortest bond (to Pd)", "isotope": "115In", "quadrupole_coupling_size_MHz": 268, "highest_NQR_line_MHz": 44.1}, "P1": {"Vzz_1e21_V_per_m2": -4.11, "asymmetry": 0.84}, "P2": {"Vzz_1e21_V_per_m2": 5.04, "asymmetry": 0.6}}}, "ground_state": {"method": "r²SCAN", "program": "dft", "energy_above_hull_meV_per_atom": 83, "magnetic_order": "none"}, "notes_on_the_results": {"notes": ["In 10²¹ V/m², Vzz comes out as +7.25 (asymmetry 0.87) at Pd1, −8.27 (asymmetry 0.31) at Pd2, −5.84 (asymmetry 0.90) at Pd3, −3.23 (asymmetry 0.87) at Pd4, −5.52 (asymmetry 0.71) at Pd5 and −4.8 (asymmetry 0.89) at Pd6. That isn't given as a value, since it's what is left of large parts that cancel, on which our codes have disagreed.", "By Löwdin's projections, In1's p orbital along the axis of Vzz holds 0.78 electrons, and the two across it 0.60 each on average; In2's p orbital along the axis of Vzz holds 0.78 electrons, and the two across it 0.61 each on average. These counts move charge from anions to cations, so they compare only between sites with like neighbours, and to about 0.03 electron. In our tests an imbalance of under 0.2 electron followed the gradient poorly.", "At P1 and P2, a coarser mesh of k-points may change the gradient by up to a quarter, or by 0.04 × 10²¹ V/m² where it is small.", "Where the asymmetry is near 1, Vzz's sign and axis say little.", "The remaining notes are on the crystal's structure and ground state.", "Started from a learned potential's guess instead, DFT relaxes the crystal into another form, with space group P1 and 16.99 Å³ per atom, which is 13 meV per atom lower, and which the energy above the hull doesn't count."]}, "run_times": {"this_property": ["r²SCAN single point with electric field gradients, 2 runs (10 atoms): 74 s (1,120 k-points) and 2.7 min (2,340 k-points) on 16 vCPUs (Intel Xeon).", "r²SCAN single point (10 atoms, 540 k-points): 27 s on 16 vCPUs (AMD EPYC).", "Together these used 70 vCPU-minutes."]}}